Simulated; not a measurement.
{"formula": "CeCo2GeN", "space_group": "Cmcm", "property": "Bader charges", "method": {"name": "r²SCAN, with Bader's analysis of the density", "program": "our DFT code", "known_error": "In our tests on over 100 crystals, our DFT code's and VASP's mean charges of an element differed by 0.01 e in the median, and by about 0.3 e at most, in perchlorates, where our DFT code's match a calculation with all the electrons."}, "notes": ["A Bader charge is not an oxidation state: in a salt it's usually smaller, and in an alloy it also counts how the atoms share the space.", "Our own script averages the atoms' charges, and gives any maximum of the density on a bond between two like atoms of a non-metal or metalloid to those atoms.", "Electrons between the atoms, as in an electride, count as an atom's unless the density has a maximum there.", "The remaining notes are on the crystal's structure and ground state.", "r²SCAN leaves the 4f electron of trivalent Ce at the Fermi level, which can make an insulator a metal. A partly filled 4f shell has several states in r²SCAN, and a calculation can end in one that is up to 0.1 eV per atom above the lowest.", "A non-collinear magnetic order, of which none was calculated, may be lower.", "r²SCAN can give a metal moments that are too large, or that the real one lacks, and can choose the wrong order.", "r²SCAN puts the magnetic metals Cr, Fe and Co too low in energy beside many of their compounds, so this crystal's energy above the hull may be too high."], "structure": {"cell": {"a": 3.641, "b": 11.027, "c": 6.881}, "sites": [["Ce", "4c", 0, 0.454, 0.25], ["Co", "8f", 0, 0.1631, 0.0525], ["Ge", "4c", 0, 0.7301, 0.25], ["N", "4a", 0, 0, 0]], "relaxed_in": "r²SCAN", "starting_structure": "a calculated one from the Alexandria database"}, "values": {"mean_charges_e": {"Ce": 1.71, "Co": 0.09, "Ge": -0.41, "N": -1.48}, "mean_basin_volumes_Å3": {"Ce": 17.5, "Co": 12.2, "Ge": 16.0, "N": 11.3}}, "ground_state": {"method": "r²SCAN", "program": "our DFT code", "energy_above_hull_meV_per_atom": 29, "magnetic_order": "antiferromagnetic"}, "run_times": {"this_property": ["Our DFT code, r²SCAN single point with Bader charges (10 atoms, 800 k-points, spin-polarised): 57 s on 16 vCPUs (AMD EPYC)."]}}